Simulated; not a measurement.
{"formula": "La3CuAg", "space_group": "Cmcm", "property": "Bader charges", "method": {"name": "r²SCAN, with Bader's analysis of the density", "program": "our DFT code", "known_error": "In our tests on over 100 crystals, our DFT code's and VASP's mean charges of an element differed by 0.01 e in the median, and by about 0.3 e at most, in perchlorates, where our DFT code's match a calculation with all the electrons."}, "notes": ["Sites are numbered by element in the order of the structure's list, and are given only where an element's atoms differ by 0.05 e or more.", "A Bader charge is not an oxidation state: in a salt it's usually smaller, and in an alloy it also counts how the atoms share the space.", "Our own script averages the atoms' charges, and gives any maximum of the density on a bond between two like atoms of a non-metal or metalloid to those atoms.", "Electrons between the atoms, as in an electride, count as an atom's unless the density has a maximum there.", "The remaining notes are on the crystal's structure and ground state.", "r²SCAN can give a metal moments that are too large, or that the real one lacks, and can choose the wrong order."], "structure": {"cell": {"a": 5.339, "b": 20.126, "c": 5.34}, "sites": [["La", "4c", 0, 0.0685, 0.25], ["La", "4c", 0, 0.2493, 0.25], ["La", "4c", 0, 0.4301, 0.25], ["Cu", "4c", 0, 0.8443, 0.25], ["Ag", "4c", 0, 0.6576, 0.25]], "relaxed_in": "r²SCAN", "starting_structure": "a calculated one from the Alexandria database"}, "values": {"mean_charges_e": {"La": 0.91, "Cu": -1.3, "Ag": -1.42}, "charges_of_unlike_sites_e": {"La1": 0.71, "La2": 1.28, "La3": 0.73}, "mean_basin_volumes_Å3": {"La": 28.7, "Cu": 27.1, "Ag": 30.4}}, "ground_state": {"method": "r²SCAN", "program": "our DFT code", "energy_above_hull_meV_per_atom": 41, "magnetic_order": "antiferromagnetic"}, "run_times": {"this_property": ["Our DFT code, r²SCAN single point with Bader charges (20 atoms, 160 k-points, spin-polarised): 3.4 min on 16 vCPUs (Intel Xeon)."]}}